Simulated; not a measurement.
{"formula": "C8H7KO2S", "space_group": "P2_1/c", "property": "point defect", "of": {"defect": "S vacancy"}, "method": {"name": "HSE06 supercell at one k-point, with the atoms held where r²SCAN+rVV10 left them after a search in PBEsol, and corrected for its size", "program": "VASP 6.6.1, with our DFT code for the band gap and the permittivities, and pydefect 0.10.1 for the correction", "known_error": "Seven anion vacancies' levels were 0.5 eV from measured ones on average."}, "notes": ["Charges from +2 to −2 were calculated, in a supercell of 152 atoms whose images lie 10.7 Å apart. There, at one mean-value k-point, away from Γ, VASP relaxed nine defect structures with PBEsol, and then, with r²SCAN+rVV10, the best at each charge that the defect held. A relaxation stops, often at its first step in the second functional, once it is predicted to gain under 4 meV more in the first or 8 meV in the second, and that gain is counted. One that runs out of steps may have up to 50 meV left. The size correction (after Kumagai and Oba) uses a static permittivity of 3.7 to 4.2 by axis.", "Only the nearest neighbours are listed, so longer bonds may be left out.", "The remaining notes are on the crystal's structure and ground state.", "The gap in r²SCAN+rVV10 is typically 20 to 30% too narrow, by our tests."], "caution": "Some of these results are doubtful; see the notes after them.", "structure": {"cell": {"a": 14.976, "b": 6.944, "c": 8.187, "beta": 99.66}, "sites": [["K", "4e", 0.0609, 0.1117, 0.3023], ["H", "4e", 0.2411, 0.1126, 0.1519], ["H", "4e", 0.2604, 0.6414, 0.42], ["H", "4e", 0.3334, 0.5395, 0.7331], ["H", "4e", 0.3361, 0.2119, 0.2863], ["H", "4e", 0.4288, 0.6117, 0.4808], ["H", "4e", 0.4285, 0.0721, 0.4807], ["H", "4e", 0.5116, 0.504, 0.2582], ["C", "4e", 0.1495, 0.5791, 0.1306], ["C", "4e", 0.2508, 0.5606, 0.1667], ["C", "4e", 0.2933, 0.0852, 0.2587], ["C", "4e", 0.2983, 0.5967, 0.3246], ["C", "4e", 0.2979, 0.0017, 0.5421], ["C", "4e", 0.3923, 0.5782, 0.3583], ["C", "4e", 0.3918, 0.0221, 0.5756], ["C", "4e", 0.4385, 0.5195, 0.2335], ["O", "4e", 0.1034, 0.0613, 0.6615], ["O", "4e", 0.2465, 0.0426, 0.3929], ["S", "4e", 0.1057, 0.7093, 0.5422]], "relaxed_in": "r²SCAN+rVV10", "starting_structure": "a measured one from the Crystallography Open Database"}, "values": {"host_band_gap_eV": 4.31, "stable_charges": [2, 1, 0], "further_charges_may_be_stable": true, "transition_levels": [{"charges": "+2/+1", "above_valence_band_eV": 1.11, "below_conduction_band_eV": 3.2}, {"charges": "+1/0", "above_valence_band_eV": 1.68, "below_conduction_band_eV": 2.63}]}, "ground_state": {"method": "r²SCAN+rVV10", "program": "our DFT code", "energy_above_hull_meV_per_atom": 198, "magnetic_order": "none"}, "notes_on_the_results": {"notes": ["VASP then ran HSE06 on four of the defect's structures and on the perfect cell, with the atoms held. Those are the states that were stable in r²SCAN or might become so, and the hybrid hasn't tested any other charge. The valence-band top is the perfect cell's highest level, moved by r²SCAN's step from its k-point to the true top, and the gap of 4.3 eV is HSE06's by our DFT code.", "A carrier is widely spread in the hybrid. In so small a cell its exchange with itself and the size correction then make its level too deep, so that isn't settled.", "A charge of −1 isn't counted, since its last carriers are probably the band's own, which only so small a cell holds near the defect.", "As the Fermi level rises through the gap, the defect's charge seems to go from +2 to +1, then 0, then −1. (+2/+1) lies 1.11 eV above the valence-band top and 3.20 eV below the conduction-band bottom. (+1/0) lies 1.68 eV above the valence-band top and 2.63 eV below the conduction-band bottom. (0/−1) isn't settled, and came out 4.26 eV above the valence-band top and 0.05 eV below the conduction-band bottom.", "Counting from the valence-band top, the study from r²SCAN+rVV10's energies, in the same gap, has (+2/+1) at 0.94 eV; (+1/0) at 1.70 eV.", "At a charge of 0, its nearest C (at first 1.72 Å away) moves about 0.05 Å inwards. At a charge of −1, with one unpaired electron and 56% of the atoms' spin on two C and one O, one O atom nearby moves 1.0 Å towards the site, and then has 1 C at 1.28 Å. At a charge of +1, with one unpaired electron and 65% of the atoms' spin on four C and two O, one O atom nearby moves 1.7 Å, and then has 1 C at 1.25 Å, and one C and one S have formed a bond of 1.82 Å. At a charge of +2, one O atom nearby moves 1.1 Å, and then has 1 C at 1.22 Å, and one C and one S have formed a bond of 1.88 Å.", "At a charge of −1, HSE06 leaves a force of 0.9 eV/Å, net of any in the perfect cell, on an atom, so that state might gain up to some tenths of an eV by relaxing. At a charge of −1 a carrier has a wide orbital, which in so small a cell gains up to 0.08 eV too much by exchange with itself, so it may be bound that much less.", "HSE06 often makes so wide a gap too narrow, by a few tenths of an eV or, in the widest, by over 2 eV, so levels may lie further from one edge or both than is given, and one just inside the true gap may be missed.", "The remaining notes are on the crystal's structure and ground state.", "Its volume ends 6% smaller than in the measured structure from which it began. The calculation leaves out thermal and zero-point expansion."]}, "run_times": {"this_property": ["Our DFT code, r²SCAN single point, 2 runs (76 atoms): 9 s (12 k-points) and 20 s (48 k-points) on 16 vCPUs (AMD EPYC).", "Our DFT code, r²SCAN single point with band energies, 4 runs (76 atoms): from 10 s (24 k-points, bands at 4 k-points) to 27 s (12 k-points, bands at 44 k-points) on 16 vCPUs, summing to 70 s.", "Our DFT code, HSE06 single point with band energies (76 atoms, 9 k-points, bands at 4 k-points): 2.1 min on 32 vCPUs (AMD EPYC).", "Our DFT code, r²SCAN DFPT Γ-point phonons, permittivity and Born charges with their ground state (76 atoms, 12 k-points, further k-points of its own for the field's response): 3.1 min on 16 vCPUs (AMD EPYC).", "pydefect, finite-size charge corrections, 13 runs: 2 to 6 s each on 4 vCPUs, summing to 33 s.", "Its runs, timed or not, include those on the perfect crystal, and the semilocal search for the defect's structures."]}}